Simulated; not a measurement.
{"formula": "YbCoH3", "space_group": "Pm-3m", "property": "electric field gradients and quadrupole couplings", "method": {"name": "r²SCAN", "program": "dft", "known_error": "In our tests on 74 crystals, none a known magnet or with a U, 83 quadrupole couplings lay typically 10% from the measured ones, but small ones can be far off, and in four salts with nearly degenerate d orbitals Fe's Mössbauer splittings were mostly 1.6 to 3 times too large."}, "notes": ["The gradients are for atoms at rest. Vzz is the tensor's principal value of largest size. A coupling is the size of eQVzz/h, for the isotope's tabulated quadrupole moment Q (Stone, IAEA, INDC(NDS)-0833, 2021).", "Spin–orbit coupling is left out, which can move the gradients at and beside Yb. In our tests it moved some heavy elements' by next to nothing, and Bi's in Bi₂Se₃ by over half.", "The gradients are those of the magnetic state, whose order, uneven filling of the orbitals or slight distortion can give a site a gradient or an asymmetry that the structure's symmetry forbids. Where it makes a site's atoms differ, the largest is given. An NQR line leaves out the hyperfine field of that order, which would split it.", "Our tests had no ²H.", "The remaining notes are on the crystal's structure and ground state.", "r²SCAN binds trivalent Yb too weakly, by about 0.6 eV for each Yb atom beyond its usual error, and divalent YbCl₂ by 0.4, in our tests against measurement.", "r²SCAN puts ytterbium's filled 4f states too high, so the real gap may be much wider than r²SCAN's.", "The ground state's two gaps alone don't show whether spin–orbit coupling has inverted the bands.", "With spin–orbit coupling a gap in r²SCAN is usually too narrow, unless the bands are inverted, so it needn't be nearer the real one than the gap without.", "r²SCAN can choose the wrong magnetic order, or give one to a crystal that really has none.", "r²SCAN puts the magnetic metals Cr, Fe and Co too low in energy beside many of their compounds, so this crystal's energy above the hull may be too high."], "values": {"sites": {"Yb": {"Vzz_1e21_V_per_m2": 0.0}, "Co": {"Vzz_1e21_V_per_m2": 0.0}, "H": {"Vzz_1e21_V_per_m2": 0.68, "asymmetry": 0.0, "Vzz_axis": "along ⟨100⟩ (towards a neighbouring Co)", "isotope": "2H", "quadrupole_coupling_size_MHz": 0.047, "highest_NQR_line_MHz": 0.035}}}, "structure": {"cell": {"a": 3.506}, "sites": [["Yb", "1a", 0, 0, 0], ["Co", "1b", 0.5, 0.5, 0.5], ["H", "3c", 0, 0.5, 0.5]], "relaxed_in": "r²SCAN", "starting_structure": "a guess, made by putting other elements into a known structure and scaling its cell"}, "ground_state": {"method": "r²SCAN", "program": "dft", "energy_above_hull_meV_per_atom": 2, "magnetic_order": "antiferromagnetic"}, "notes_on_the_results": {"notes": ["Among the atoms of H, Vzz lies along 3 different directions."]}, "run_times": {"this_property": ["r²SCAN single point with electric field gradients (10 atoms, 432 k-points, spin-polarised): 11 s on 4 vCPUs (Intel Xeon)."]}}